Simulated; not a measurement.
{"formula": "PmYCl3", "space_group": "C2/m", "property": "relaxed structure and formation energy", "method": {"name": "r²SCAN+rVV10", "program": "our DFT code"}, "notes": ["A learned potential took the relaxation's first steps, and DFT finished it. No distortion of lower symmetry was looked for, except any that an order of spins or orbitals brings, so the crystal may be unstable against one.", "The hull is built from a list of measured and predicted phases of these elements, in the same method. Most of those were relaxed by a learned potential and then loosely by DFT, which in a few left the potential's cell as it was.", "The density takes Pm's mass number as 145.", "A label such as Cl1 counts that element's sites, in the structure's order.", "Our list of phases has no other structure of this formula, so none was compared.", "Pm is calculated as trivalent, with its 4f electrons held in the core, so their moment and levels are left out. Its PAW file is pslibrary's, regenerated with an added f projector that was set by agreement with VASP.", "Promethium has no stable isotope, so this crystal is radioactive."], "values": {"formation_energy_eV_per_atom": -2.239, "energy_above_hull_meV_per_atom": 2, "band_gap_eV": 0.73, "gap_is_direct": false, "least_direct_gap_eV": 0.82, "density_g_per_cm3": 4.24, "volume_Å3_per_atom": 26.66, "magnetic_order_without_4f_moments": "none", "dimensions_of_bonding": 3, "is_polar": false, "nearest_neighbours_Å": {"Y–Cl": 2.74, "Pm–Cl": 2.76}, "neighbours": {"Pm": "5 Cl at 2.76 to 2.89 Å, 4 Y (2 at 3.74 and 2 at 3.80 Å) and 2 Pm at 3.87 Å", "Y": "5 Cl (2 at 2.74, 2 at 2.79 and 1 at 3.07 Å), 1 Y at 3.35 Å and 4 Pm (2 at 3.74 and 2 at 3.80 Å)", "Cl1": "2 Y at 2.74 Å and 1 Pm at 2.77 Å", "Cl2": "1 Pm at 2.76 Å and 3 Y (2 at 2.79 and 1 at 3.07 Å)", "Cl3": "3 Pm (1 at 2.83 and 2 at 2.89 Å)"}, "lowest_mixture_of_other_formulas": [{"formula": "Pm2Cl3", "space_group": "C2/m", "share_of_atoms": 0.5, "formation_energy_eV_per_atom": -2.243, "structure_is_by_analogy": true}, {"formula": "Y2Cl3", "space_group": "C2/m", "share_of_atoms": 0.5, "formation_energy_eV_per_atom": -2.239, "structure_is_from": "the Materials Project"}], "energy_above_that_mixture_meV_per_atom": 2}, "structure": {"cell": {"a": 15.119, "b": 3.873, "c": 10.255, "beta": 117.4}, "sites": [["Pm", "4i", 0.1389, 0, 0.2941], ["Y", "4i", 0.4099, 0, 0.0519], ["Cl", "4i", 0.0541, 0, 0.7402], ["Cl", "4i", 0.2292, 0, 0.1133], ["Cl", "4i", 0.3461, 0, 0.4868]], "relaxed_in": "r²SCAN+rVV10", "before_relaxation": {"source": "a calculated one from the Alexandria database", "space_group": "C2/m", "cell": {"a": 15.943, "b": 3.9, "c": 10.631, "beta": 119.62}, "sites": [["Pm", "4i", 0.1401, 0, 0.2915], ["Y", "4i", 0.4147, 0, 0.0475], ["Cl", "4i", 0.0467, 0, 0.748], ["Cl", "4i", 0.2233, 0, 0.1143], ["Cl", "4i", 0.3418, 0, 0.4927]]}}, "notes_on_the_results": {"notes": ["Through its 5 Cl, Pm shares edges with 2 Pm, and corners with 2 Pm (Pm–Cl–Pm 84°) and 5 Y. Through its 5 Cl, Y shares edges with 4 Y, and corners with 5 Pm.", "The formation energy is relative to double hcp Pm, hcp Y (ferromagnetic in r²SCAN+rVV10, unlike the real metal; the moments lower that metal by about 40 meV per Y atom) and Cl₂ molecules.", "Holding 4f in the core leaves false steps in formation energy from one lanthanide to the next. The energy above the hull mostly cancels these steps. A frozen 4f shell overstates the lanthanides' contraction. In our r²SCAN tests against measured cells, insulators' volumes were typically 2% too large with Pr or Nd and 1 to 2% too small with Dy to Tm, against 0.5% too large with Y, La or Lu. Going by its neighbours Nd and Sm, Pm is probably divalent in salts such as its diiodide, but is held trivalent here. This crystal's salt-forming anions can't take three electrons from each Pm, so it may really hold Pm²⁺, with another gap, volume and energy, or lie above a mixture that does.", "No moments survive from a start with parallel spins.", "The band gap is indirect, from a point near k = (0, 0.31, 0.5) to a point near k = (0.78, 0.42, 0.02). The least direct gap lies at a point near k = (0, 0.34, 0). Here k is in the reciprocal axes of the conventional cell."], "on_the_method": {"known_error": "On compounds with a large volume per atom in our tests, it missed measured formation enthalpies by 0.06 eV per atom and volumes by 1.7% on average. Its competing phases and elements may have used any of our builds. Put on one zero, their energies agreed within 0.13 meV per atom in nine of ten, but about one magnetic run in fifty ended in another state."}}, "run_times": {"relaxation_and_ground_state": ["The learned potential PET-OMat, first guess at the structure, which DFT may not use (10 atoms): 6 s on 4 vCPUs (Intel Xeon).", "Our DFT code, r²SCAN+rVV10 single point (10 atoms, 36 k-points, spin-polarised): 25 s on 4 vCPUs (Intel Xeon).", "Our DFT code, r²SCAN+rVV10 single point, 2 runs (10 atoms): 5 s (144 k-points) and 12 s (160 k-points) on 16 vCPUs (Intel Xeon).", "Our DFT code, r²SCAN+rVV10 relaxation (10 atoms, 81 k-points, 8 steps): 11 s on 16 vCPUs (Intel Xeon).", "Our DFT code, r²SCAN+rVV10 single point with band energies, 3 runs (10 atoms, 96 k-points): from 8 s (bands at 142 k-points) to 12 s (bands at 30 k-points) on 16 vCPUs (Intel Xeon), summing to 28 s.", "Together these used 17 vCPU-minutes."]}}